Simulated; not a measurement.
{"formula": "UOs3", "space_group": "Pm-3m", "property": "Bader charges", "method": {"name": "r²SCAN, with Bader's analysis of the density", "program": "our DFT code", "known_error": "In our tests on over 100 crystals, our DFT code's and VASP's mean charges of an element differed by 0.01 e in the median, and by about 0.3 e at most, in perchlorates, where our DFT code's match a calculation with all the electrons."}, "notes": ["A Bader charge is not an oxidation state: in a salt it's usually smaller, and in an alloy it also counts how the atoms share the space.", "Our own script averages the atoms' charges, and gives any maximum of the density on a bond between two like atoms of a non-metal or metalloid to those atoms.", "Electrons between the atoms, as in an electride, count as an atom's unless the density has a maximum there.", "The values leave out spin–orbit coupling.", "The remaining notes are on the crystal's structure and ground state.", "DFT can miss strong correlation in the 5f bands of uranium, so the real states at the Fermi level may be quite different."], "values": {"mean_charges_e": {"U": 1.38, "Os": -0.46}, "mean_basin_volumes_Å3": {"U": 15.6, "Os": 16.2}}, "structure": {"cell": {"a": 4.005}, "sites": [["U", "1a", 0, 0, 0], ["Os", "3c", 0, 0.5, 0.5]], "relaxed_in": "r²SCAN", "starting_structure": "a calculated one from the Open Quantum Materials Database"}, "ground_state": {"method": "r²SCAN", "program": "our DFT code", "energy_above_hull_meV_per_atom": 0, "magnetic_order": "none"}, "run_times": {"this_property": ["Our DFT code, r²SCAN single point with Bader charges (4 atoms, 3,456 k-points): 12 s on 4 vCPUs (AMD EPYC)."]}}